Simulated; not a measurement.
{"formula": "PdCuAs", "space_group": "I4mm", "property": "Bader charges", "method": {"name": "r²SCAN, with Bader's analysis of the density", "program": "our DFT code", "known_error": "In our tests on over 100 crystals, our DFT code's and VASP's mean charges of an element differed by 0.01 e in the median, and by about 0.3 e at most, in perchlorates, where our DFT code's match a calculation with all the electrons."}, "notes": ["A Bader charge is not an oxidation state: in a salt it's usually smaller, and in an alloy it also counts how the atoms share the space.", "Our own script averages the atoms' charges, and gives any maximum of the density on a bond between two like atoms of a non-metal or metalloid to those atoms.", "Electrons between the atoms, as in an electride, count as an atom's unless the density has a maximum there."], "values": {"mean_charges_e": {"Pd": -0.2, "Cu": 0.29, "As": -0.09}, "mean_basin_volumes_Å3": {"Pd": 15.9, "Cu": 11.5, "As": 16.5}}, "structure": {"cell": {"a": 3.372, "c": 7.711}, "sites": [["Pd", "2a", 0, 0, 0], ["Cu", "2a", 0, 0, 0.3385], ["As", "2a", 0, 0, 0.6587]], "relaxed_in": "r²SCAN", "starting_structure": "a calculated one from the Alexandria database"}, "ground_state": {"method": "r²SCAN", "program": "our DFT code", "energy_above_hull_meV_per_atom": 131, "magnetic_order": "none"}, "run_times": {"this_property": ["Our DFT code, r²SCAN single point with Bader charges (3 atoms, 4,800 k-points): 48 s on 4 vCPUs (Intel Xeon)."]}}